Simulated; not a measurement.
{"conductor": "CuAl2 (θ phase)", "space_group": "I4/mcm (140)", "shape": "a free-standing (100) film with both faces ending in Al that, as cut, lies 1.09 Å above the next layer, of Al", "atoms_in_the_bare_cut's_repeat": "Al12Cu4", "cover_on_the_upper_face": "O", "nominal_thickness_nm_at_r²SCAN's_lattice": 0.8, "series": ["The (100) films of CuAl2 (θ phase) with both faces ending in Al that, as cut, lies 1.09 Å above the next layer, of Al, with O on the upper face", "Covers on the 0.80 nm (100) film of CuAl2 (θ phase) with both faces ending in Al that, as cut, lies 1.09 Å above the next layer, of Al"], "about": "The ballistic conductance counts the channels that are open along the current, with the atoms at rest. It's the most that this perfect periodic structure could pass, with ideal contacts, and isn't a resistivity: a real line conducts far less once it's longer than a mean free path, and roughness can scatter its surface's states most.", "method": "Plane-wave PAW DFT in VASP, in r²SCAN, PBEsol and RPBE, at 450 eV, with the datasets O, Al and Cu, about 13 Å of vacuum and no dipole correction. The structure is r²SCAN's, and in PBEsol and RPBE it's scaled evenly to that method's own bulk volume, without being relaxed again. The self-consistent run, which gives the work function, has a Gaussian smearing of 0.06 eV, and k-points that span 60 Å or more. In its fixed potential we took the bands and their slopes at 160 k-points in r²SCAN. Our own script then continued each level linearly across its cell of that mesh, found the chemical potential at 300 K, and averaged the number of open channels over the electrons' energies. The bulk's values are calculated likewise, along the same direction. The nominal thickness is that of a layer that holds the conductor's atoms at the bulk's mean volume for an atom. The adsorption energy is over the bare film and half of a molecule of O2, at 0 K and with no zero-point energy, so a negative one binds. 1 fΩ m² is 10⁻¹⁵ Ω m², and one quantum is 77.5 µS.", "structure_found_by": "It's a flat cut through the crystal. It keeps r²SCAN's bulk lattice along its plane, in the shortest repeat. PBEsol relaxed all its atoms, both as cut and from a shaken start with no symmetry. The shaken one ended no lower, to within 6 meV, so r²SCAN then relaxed the other. Longer repeats and other packings weren't searched, so it needn't be the lowest form, and a real film might reconstruct or break up. One O atom in each repeat was then set on the upper face at 6 places in turn, and the whole film was shaken and relaxed in PBEsol. Those ended up to 0.54 eV apart, and r²SCAN relaxed the lowest, in any symmetry that it nearly had and that cost it no energy. It did the same for the next that was over 0.02 eV higher, and this is the lower of the two. Other coverages, other orders and starts beneath the face weren't tried. The cover has one atom in each repeat of the bare film, or 3.5 per nm². It's perfectly ordered, so it changes the bands but scatters nothing. Its atoms lie 4.8 Å apart, in rows that are 6.0 Å apart and run at 0° to [001] and 90° to [010]. r²SCAN's relaxation has 0.1 eV of smearing, and k-points that span 40 Å or more. With those it also tried a start with parallel moments and one with mixed signs. No moment of 0.1 μB stayed that lowers the cell by 3 meV, so the final runs start with no spin.", "tests": "Our sums gave free electrons' exact conductance within 1% in one, two and three dimensions, but they can miscount at a node or a small gap, usually upwards, unless the mesh there is very fine. Several metals' bulk conductances are within about 1% of those that a second code, our DFT code, gave by another method, and CoSi's and CuAl2's within 3%. A finer mesh moved most tested bulks' by at most about 1%. In seven films, of Cu, Ru, Mo, NiAl, MoP, CoSi and NbAs, a cutoff of 600 eV, 5 Å more vacuum, denser k-points or a finer mesh for the bands moved r²SCAN's conductance by at most 1.1%, its excess energy by 0.4% and its work function by 0.03 eV (0.7%). ", "lab_check": "The conductance hasn't been checked against measurements. The work functions missed our check, on 24 clean faces of ten elements, in films of 1.5 nm or more, against Derry, Kern and Worth's recommended values (as arXiv:1902.07811 quotes them). On average r²SCAN's were 0.28 eV (5.9%) off, PBEsol's 0.20 eV (4.2%) and RPBE's 0.41 eV (8.7%), mostly too low, where our mark was 5%. Their changes between faces were 38 to 43% off, against a mark of 35%, though about 89% had the right sign.", "doubts": ["Some of these results are doubtful; see the notes after them."], "results": {"r²SCAN": {"ballistic_conductance_along": {"[001]": {"in_quanta_of_2e2_over_h_per_nm_of_width": 4.9, "per_area_of_the_cross_section_per_fOhm_m2": 0.475, "the_bulk's_per_fOhm_m2": 1.11, "over_the_bulk's": 0.426, "over_the_bare_film's": 0.599, "quanta_with_the_chemical_potential_shifted_by_eV": {"-0.2": 5.33, "-0.1": 4.67, "+0.1": 5.2, "+0.2": 5.03}, "conductivity_over_the_bulk's_if_all_states_had_one_lifetime": 0.264}, "[010]": {"in_quanta_of_2e2_over_h_per_nm_of_width": 5.69, "per_area_of_the_cross_section_per_fOhm_m2": 0.551, "the_bulk's_per_fOhm_m2": 0.928, "over_the_bulk's": 0.594, "over_the_bare_film's": 0.73, "quanta_with_the_chemical_potential_shifted_by_eV": {"-0.2": 5.75, "-0.1": 5.47, "+0.1": 5.86, "+0.2": 5.83}, "conductivity_over_the_bulk's_if_all_states_had_one_lifetime": 0.478}}, "density_of_states_at_the_chemical_potential_per_eV_and_atom_of_the_conductor": 0.251, "the_bulk's_density_of_states": 0.309, "mean_of_the_two_faces'_work_functions_eV": 4.26, "adsorption_energy_eV_per_atom": -4.39}, "PBEsol": {"lengths_scaled_by": 1.0025, "ballistic_conductance_along": {"[001]": {"in_quanta_of_2e2_over_h_per_nm_of_width": 5.05, "per_area_of_the_cross_section_per_fOhm_m2": 0.488, "the_bulk's_per_fOhm_m2": 1.14, "over_the_bulk's": 0.427, "over_the_bare_film's": 0.603, "quanta_with_the_chemical_potential_shifted_by_eV": {"-0.2": 5.68, "-0.1": 4.7, "+0.1": 5.12, "+0.2": 4.94}, "conductivity_over_the_bulk's_if_all_states_had_one_lifetime": 0.261}, "[010]": {"in_quanta_of_2e2_over_h_per_nm_of_width": 5.62, "per_area_of_the_cross_section_per_fOhm_m2": 0.543, "the_bulk's_per_fOhm_m2": 0.954, "over_the_bulk's": 0.569, "over_the_bare_film's": 0.714, "quanta_with_the_chemical_potential_shifted_by_eV": {"-0.2": 5.83, "-0.1": 5.42, "+0.1": 5.76, "+0.2": 5.63}, "conductivity_over_the_bulk's_if_all_states_had_one_lifetime": 0.449}}, "density_of_states_at_the_chemical_potential_per_eV_and_atom_of_the_conductor": 0.273, "the_bulk's_density_of_states": 0.327, "mean_of_the_two_faces'_work_functions_eV": 4.26, "adsorption_energy_eV_per_atom": -4.16}, "RPBE": {"lengths_scaled_by": 1.0202, "ballistic_conductance_along": {"[001]": {"in_quanta_of_2e2_over_h_per_nm_of_width": 5.04, "per_area_of_the_cross_section_per_fOhm_m2": 0.479, "the_bulk's_per_fOhm_m2": 1.13, "over_the_bulk's": 0.424, "over_the_bare_film's": 0.603, "quanta_with_the_chemical_potential_shifted_by_eV": {"-0.2": 5.71, "-0.1": 4.78, "+0.1": 5.09, "+0.2": 4.85}, "conductivity_over_the_bulk's_if_all_states_had_one_lifetime": 0.256}, "[010]": {"in_quanta_of_2e2_over_h_per_nm_of_width": 5.55, "per_area_of_the_cross_section_per_fOhm_m2": 0.527, "the_bulk's_per_fOhm_m2": 0.943, "over_the_bulk's": 0.559, "over_the_bare_film's": 0.719, "quanta_with_the_chemical_potential_shifted_by_eV": {"-0.2": 5.8, "-0.1": 5.32, "+0.1": 5.64, "+0.2": 5.55}, "conductivity_over_the_bulk's_if_all_states_had_one_lifetime": 0.438}}, "density_of_states_at_the_chemical_potential_per_eV_and_atom_of_the_conductor": 0.283, "the_bulk's_density_of_states": 0.335, "mean_of_the_two_faces'_work_functions_eV": 4.16, "adsorption_energy_eV_per_atom": -3.75}}, "agreement_on_the_conductance_per_area": {"[001]": {"range_across_methods_as_percent_of_their_mean": 3, "it_is": "below the bulk's in every method"}, "[010]": {"range_across_methods_as_percent_of_their_mean": 4, "it_is": "below the bulk's in every method"}}, "inside_the_film": {"about": "In r²SCAN. The shares of the conductance along [001] weigh each state by its projections on the atoms' spheres, which favour d orbitals.", "layers": 8, "spacings_of_the_top_layers_in_the_bulk_and_here_A": [[1.089, 0.305], [0.954, 1.685], [0.954, 0.653]], "the_cover": {"atoms_per_nm2": 3.5, "height_over_the_conductor's_highest_atom_A": 0.57, "bonds_within_1.25_times_its_shortest_A": {"Al": [1.81, 1.87, 1.87]}, "percent_of_the_conductance": 2.9}, "percent_of_the_conductance_by_layer_from_the_top": [["Al2", 7.5], ["Al2", 9.6], ["Cu2", 21.9], ["Al2", 9.5], ["Al2", 8.8], ["Cu2", 22.4], ["Al2", 10.1], ["Al2", 7.3]]}, "structure_in_r²SCAN": {"repeat_A": [[4.7938, 0.0, 0.0], [0.0, 5.995, 0.0]], "currents'_directions": {"[001]": [1.0, 0.0, 0.0], "[010]": [0.0, -1.0, 0.0]}, "atoms_A": [["Al", 2.337, 3.967, 7.665], ["Al", 4.775, 2.12, 7.658], ["Al", 4.726, 5.037, 8.437], ["Al", 2.397, 1.003, 8.422], ["Cu", 5.978, 2.998, 9.712], ["Cu", 3.558, 3.034, 9.706], ["Al", 4.708, 0.963, 10.353], ["Al", 2.368, 5.104, 10.402], ["Al", 2.403, 2.31, 11.875], ["Al", 4.78, 4.056, 11.579], ["Cu", 3.561, 6.094, 12.466], ["Cu", 5.951, 6.144, 12.295], ["Al", 2.362, 3.294, 14.526], ["Al", 4.783, 2.003, 13.605], ["Al", 4.669, 4.69, 14.214], ["Al", 2.241, 0.429, 14.526], ["O", 1.452, 4.824, 15.099]]}, "notes_on_the_results": {"doubts": ["An atom moved by 1.1 Å from the bare film, so this has partly rebuilt itself, and may no longer have the named faces or the crystal's packing."]}, "run_times": ["r²SCAN relaxation of a bulk crystal, in VASP, 4 runs (1 to 6 atoms): 12 to 274 s each on 16 vCPUs (AMD EPYC).", "r²SCAN bands of a bulk crystal, in VASP (6 atoms): 454 s on 32 vCPUs (AMD EPYC).", "PBEsol relaxation of a bulk crystal, in VASP, 4 runs (1 to 6 atoms): 6 to 126 s each on 16 vCPUs (AMD EPYC).", "PBEsol bands of a bulk crystal, in VASP (6 atoms): 163 s on 32 vCPUs (AMD EPYC).", "RPBE relaxation of a bulk crystal, in VASP, 4 runs (1 to 6 atoms): 6 to 134 s each on 16 vCPUs (AMD EPYC).", "RPBE bands of a bulk crystal, in VASP (6 atoms): 176 s on 32 vCPUs (Intel Xeon).", "PBEsol relaxation of a film, in VASP, 10 runs (16 to 17 atoms): 190 to 1,663 s each on 16 vCPUs (AMD EPYC, Intel Xeon).", "r²SCAN relaxation of a film, in VASP, 3 runs (16 to 17 atoms): 1,596 to 3,596 s each on 16 vCPUs (AMD EPYC, Intel Xeon).", "r²SCAN single point of a film, in VASP, 7 runs (16 to 17 atoms): 363 to 1,411 s each on 16 vCPUs (AMD EPYC, Intel Xeon).", "r²SCAN bands of a film, in VASP, 2 runs (16 to 17 atoms): 1,260 to 5,807 s each on 16 vCPUs (AMD EPYC, Intel Xeon).", "r²SCAN single point of a bulk crystal, in VASP, 2 runs (1 to 6 atoms): 20 to 670 s each on 16 vCPUs (AMD EPYC, Intel Xeon).", "PBEsol bands of a film, in VASP, 2 runs (16 to 17 atoms): 593 to 1,715 s each on 16 vCPUs (AMD EPYC, Intel Xeon).", "PBEsol single point of a bulk crystal, in VASP, 2 runs (1 to 6 atoms): 5 to 186 s each on 16 vCPUs (AMD EPYC, Intel Xeon).", "RPBE bands of a film, in VASP, 2 runs (16 to 17 atoms): 884 to 1,933 s each on 16 vCPUs (AMD EPYC).", "RPBE single point of a bulk crystal, in VASP, 2 runs (1 to 6 atoms): 37 to 221 s each on 16 vCPUs (AMD EPYC).", "PBEsol relaxation of a film, in VASP, which ended unfinished, 4 runs (17 atoms): 1,812 to 2,924 s each on 16 vCPUs (AMD EPYC, Intel Xeon).", "r²SCAN relaxation of a molecule, in VASP, 2 runs (2 atoms): 24 to 63 s each on 16 vCPUs (AMD EPYC).", "r²SCAN single point of a molecule, in VASP (2 atoms): 34 s on 16 vCPUs (AMD EPYC).", "PBEsol single point of a film, in VASP (16 atoms): 552 s on 16 vCPUs (Intel Xeon).", "PBEsol relaxation of a molecule, in VASP, 2 runs (2 atoms): 14 to 30 s each on 16 vCPUs (AMD EPYC).", "PBEsol single point of a molecule, in VASP (2 atoms): 14 s on 16 vCPUs (AMD EPYC).", "RPBE single point of a film, in VASP (16 atoms): 252 s on 16 vCPUs (AMD EPYC).", "RPBE relaxation of a molecule, in VASP, 2 runs (2 atoms): 17 to 28 s each on 16 vCPUs (AMD EPYC).", "RPBE single point of a molecule, in VASP (2 atoms): 13 s on 16 vCPUs (AMD EPYC)."]}